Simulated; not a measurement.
{"formula": "C16H28N10NiO10", "space_group": "P-1", "property": "orbital make-up of the electronic states", "method": {"name": "r²SCAN+rVV10, with Löwdin's projections of the states", "program": "our DFT code", "known_error": "In our tests on 61 crystals, our DFT code and VASP agreed within 0.05 eV on a centre and 1 point on a share nine times in ten, but another choice of orbitals often changes a share by 10 to 60% of itself, and typically moves a centre by 0.1 eV, or by 0.3 for an early metal's d and 0.7 for a metal's p."}, "notes": ["Our DFT code projects the states on free atoms' orbitals, made orthogonal by Löwdin's method, and our own script averages over energy, so counts and shares are approximate.", "A shell's centre is the mean energy of the middle 80% of its filled states, over all its element's atoms, and its marks are the means around their 10% and 90% points. Its count includes its share of the bonds, so a formally empty shell has one too.", "Energies are from the valence-band top, and states are counted down to −12 eV. A shell may have gaps between its marks, so its centre is a mean and needn't be a level. Weight in a distant band can pull a mark far out, and the centre too.", "The shares of the highest filled and the lowest empty state are means over any states that are degenerate with them. Those within 0.3 eV can differ, since a flatter band nearby can outweigh that state.", "The rest of the states lies in shells that aren't named, such as most elements' outer s, or in no orbital, as between the atoms. Most metals' empty p shells aren't projected on, so their neighbours' counts and shares take in part of that weight.", "The remaining notes are on the crystal's structure and ground state.", "Without a U, the gap in r²SCAN+rVV10 of a compound with moments on an open d shell can be several times too narrow.", "r²SCAN+rVV10 can choose the wrong magnetic order, or give one to a crystal that really has none."], "caution": "Some of these results are doubtful; see the notes after them.", "structure": {"cell": {"a": 7.468, "b": 8.96, "c": 8.992, "alpha": 95.76, "beta": 106.85, "gamma": 95.74}, "sites": [["Ni", "1a", 0, 0, 0], ["C", "2i", 0.0701, 0.857, 0.3057], ["C", "2i", 0.139, 0.79, 0.5792], ["C", "2i", 0.2474, 0.0718, 0.3466], ["C", "2i", 0.2546, 0.6631, 0.5957], ["C", "2i", 0.2753, 0.0215, 0.489], ["C", "2i", 0.4, 0.6362, 0.7206], ["C", "2i", 0.4361, 0.3119, 0.8611], ["C", "2i", 0.4513, 0.6027, 0.2293], ["O", "2i", 0.014, 0.5447, 0.8226], ["O", "2i", 0.1148, 0.2241, 0.0615], ["O", "2i", 0.2425, 0.9566, 0.9452], ["O", "2i", 0.3101, 0.3746, 0.8994], ["O", "2i", 0.4784, 0.1837, 0.8914], ["N", "2i", 0.1188, 0.9684, 0.2327], ["N", "2i", 0.1619, 0.885, 0.4611], ["N", "2i", 0.2108, 0.5387, 0.4859], ["N", "2i", 0.3192, 0.4372, 0.536], ["N", "2i", 0.4351, 0.4962, 0.678], ["H", "2i", 0.0298, 0.243, 0.7478], ["H", "2i", -0.0101, 0.7435, 0.5464], ["H", "2i", 0.0467, 0.3019, 0.0991], ["H", "2i", 0.0539, 0.4875, 0.2893], ["H", "2i", 0.1843, 0.274, 0.9983], ["H", "2i", 0.1326, 0.5031, 0.8454], ["H", "2i", 0.1728, 0.862, 0.6915], ["H", "2i", 0.306, 0.1763, 0.3191], ["H", "2i", 0.3264, 0.9017, 0.0187], ["H", "2i", 0.3228, 0.0461, 0.9337], ["H", "2i", 0.3244, 0.5365, 0.147], ["H", "2i", 0.3631, 0.0678, 0.6058], ["H", "2i", 0.4088, 0.682, 0.3083], ["H", "2i", 0.475, 0.702, 0.8325]], "relaxed_in": "r²SCAN+rVV10", "starting_structure": "a measured one from the Crystallography Open Database"}, "values": {"filled_shells": {"Ni 3d": {"electrons_per_atom": 8.2, "centre_eV": -1.09, "lower_mark_eV": -4.2, "upper_mark_eV": -0.1}, "C 2p": {"electrons_per_atom": 2.6, "centre_eV": -5.82, "lower_mark_eV": -10.0, "upper_mark_eV": -1.3}, "O 2p": {"electrons_per_atom": 4.9, "centre_eV": -4.31, "lower_mark_eV": -8.3, "upper_mark_eV": -1.7}, "N 2p": {"electrons_per_atom": 3.2, "centre_eV": -5.12, "lower_mark_eV": -10.4, "upper_mark_eV": -1.8}, "H 1s": {"electrons_per_atom": 0.5, "centre_eV": -6.94, "lower_mark_eV": -9.7, "upper_mark_eV": -4.3}}, "shares_within_0.3_eV_of_the_valence_band_top_percent": {"Ni 3d": 73, "O 2p": 9, "N 2p": 9, "C 2p": 4, "H 1s": 1, "the rest": 4}, "shares_within_0.3_eV_of_the_conduction_band_bottom_percent": {"N 2p": 48, "Ni 3d": 29, "C 2p": 12, "O 2p": 3, "H 1s": 2, "the rest": 7}, "shares_of_the_highest_filled_state_percent": {"Ni 3d": 46, "N 2p": 23, "O 2p": 15, "C 2p": 3, "H 1s": 1, "the rest": 11}, "shares_of_the_lowest_empty_state_percent": {"Ni 3d": 76, "O 2p": 8, "N 2p": 6, "C 2p": 3, "H 1s": 2, "the rest": 5}, "other_spins_edge_below_the_valence_band_top_eV": 0.11, "other_spins_edge_above_the_conduction_band_bottom_eV": 0.07, "top_and_bottom_have_opposite_spins": true}, "ground_state": {"method": "r²SCAN+rVV10", "program": "our DFT code", "energy_above_hull_meV_per_atom": 188, "magnetic_order": "ferromagnetic", "kind_of_order_is_decided_in_this_method": false}, "notes_on_the_results": {"notes": ["What a shell has below the lowest energy that is counted, as in the 2s bands of N, O and F, is left out, so its count can be short. That limit may run through a band here, so the marks and centres of C 2p and N 2p may depend on it.", "The remaining notes are on the crystal's structure and ground state.", "Its volume ends 6% smaller than in the measured structure from which it began. The calculation leaves out thermal and zero-point expansion.", "The magnetic order is undecided, since the lowest states are too close to rank with confidence. The spins lie 7.5 Å or more apart and hardly couple, so they would be paramagnetic at all but the lowest temperatures."]}, "run_times": {"this_property": ["Our DFT code, r²SCAN+rVV10 single point with density of states (65 atoms, 36 k-points, 392-point k-mesh for the density of states, spin-polarised): 6.7 min on 16 vCPUs (Intel Xeon)."]}}